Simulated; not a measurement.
{"material": "A free film of monoclinic (P2₁/c) HfO2 with (-111) faces, 6 layers of cations thick, at its crystal's own lattice, bare, doped with 1 × (2 Sm for Hf and 1 O vacancy) in the cell", "series": ["A free film of monoclinic (P2₁/c) HfO2 with (-111) faces, 6 layers of cations thick, at its crystal's own lattice, bare, doped with 1 × (a dopant's neutral group) in the cell. What changes is the dopant.", "A free film of a compound in the phase monoclinic (P2₁/c) with (-111) faces, 6 layers of cations thick, at its crystal's own lattice, bare, doped with 1 × (2 Sm for the host's cation and 1 O vacancy) in the cell. What changes is the compound.", "A free film of HfO2, 6 layers of cations thick, with 4 in each, at its crystal's own lattice, doped with 1 × (2 Sm for Hf and 1 O vacancy) in the cell. What changes is the phase and its face."], "method": "Plane-wave PAW DFT in VASP 6.6.1, with static nuclei and a 600 eV cutoff, on a neutral periodic film of Hf22Sm2O47 with 14 Å of vacuum and a dipole correction. It was cut from the crystal's r²SCAN+rVV10 structure (indexed on a cell of 5.087, 5.183 and 5.249 Å at 90.0°, 99.3° and 90.0°), with a face of 6.693 × 7.262 Å at 63.7°. The 4f shell of Sm is held in the core. Energies are on a 1×2 k-mesh that is shifted off Γ. Levels are on a 2×2 one with Γ, which can miss a band's edge, and so are HSE06's energies, as differences from r²SCAN+rVV10's. One-shot HSE06 is HSE06's energy and levels on r²SCAN+rVV10's orbitals, without self-consistency. There is no vibrational energy, substrate or electrode. The cell has 24 cation sites, 4 in each layer, so the dopants aren't dilute. At each depth the learned potential PET-MAD, with an electrostatic term of ours, searched their sites and surroundings, from the undoped film's r²SCAN+rVV10 structure. The dopants stay in the named layers of cations, or for an anion beside them, and anything that only balances their charge may lie about a layer further. The middle is only 2 layers under a face's, so it isn't the bulk. It is both central layers, which dopants may share, so the sign of the vacuum's step there can depend on which the search took. r²SCAN+rVV10 relaxed the lowest few, with every atom free and steps from PET-MAD, and the other functionals' values are single points on the lowest that keeps the phase, or failing that the lowest. For the solution energy the undoped film takes up 2 cations of bixbyite Sm2O3 and gives off 2 cations of monoclinic HfO2. By our own mark, a doped film keeps its phase if the bonds of the half of its cations that lie furthest from the dopants are, as vectors, within 0.16 Å of the undoped film's on average.", "known_errors": ["r²SCAN+rVV10's segregation energies, against 4 estimated from annealed surfaces (Y in ZrO2 and Al2O3, Ca in MgO and Mg in Al2O3): 143% off on average (our mark is 50%), and 3 are too large in size; 4 of 4 have the right sign. This missed our marks. Their trends across dopants, and the solution energies, are unchecked.", "The crystals' ionisation energies in HSE06, one-shot or self-consistent, against 9 from photoemission on oxides and GaN: 7% off on average (our mark is 10%), and 3 are too large in size; the changes between them are 71% off (mark 50%), and 24 of 27 go the right way. This missed our marks.", "A search with twice the effort, from another seed, found a lower form, by over 0.05 eV a cell, in 3 of 35 of the dopants' depths that keep their phase. The largest gain was 1.05 eV a cell, or 70% of their mean solution energy.", "In PBEsol, Quantum ESPRESSO's energies for each area differ from VASP's by 1.1% on average, in 82 of our bare films.", "On average over the 348 of our bare HfO2 films that had both, one-shot HSE06 differs from self-consistent HSE06 by 0.3% in the energy for each area, +0.05 eV (+0.6%) in the ionisation energy and +0.13 eV (+2.5%) in the gap.", "Another code, our DFT code, with its own PAW files, puts the polar, antipolar and tetragonal crystals' r²SCAN+rVV10 energies over the monoclinic's within 2.1 meV per cation of VASP's, and within 3.5%.", "A dopant's own empty level may be further off. One-shot gaps are wider than self-consistent ones by 10% in TiO2, 32% in CeO2, and within 5% of them in our other compounds that had both.", "A doped film often has several nearly tied forms, and which is lowest can change the vacuum's step by 1 eV, or as much as its whole size."], "doubts": ["Some of these results are doubtful; see the notes after them."], "thickness_at_the_crystal's_density_nm": 1.88, "segregation_energy_eV_per_Sm": {"about": "The film's energy with the dopants there, over that with them in its middle.", "in the top layer": {"r²SCAN+rVV10": -1.403, "r²SCAN": -1.382, "PBEsol": -1.295, "LDA": -1.324, "one-shot HSE06": -1.338, "methods_agree_on_the_sign": "yes"}, "in the second layer": {"r²SCAN+rVV10": -0.522, "r²SCAN": -0.473, "PBEsol": -0.482, "LDA": -0.585, "one-shot HSE06": -0.472, "methods_agree_on_the_sign": "yes"}}, "about_the_edges": "Against the vacuum beside each face. The film's own edges are its last filled and first empty levels, wherever in the film they lie.", "the_undoped_film's_own_edges_eV": {"r²SCAN+rVV10": {"top": {"ionisation_energy": 6.85, "electron_affinity": 2.66}, "bottom": {"ionisation_energy": 6.85, "electron_affinity": 2.66}, "gap": 4.19}, "one-shot HSE06": {"top": {"ionisation_energy": 7.6, "electron_affinity": 2.2}, "bottom": {"ionisation_energy": 7.6, "electron_affinity": 2.19}, "gap": 5.4}}, "about_the_sites": "Coordinations are Hoppe's effective ones, with their weighted bond lengths, and charges are Bader's. A vacancy's place is the undoped film's O site that is left over when the others are paired with the doped film's anions. Those often move so that two or more sites share the vacancy, and another of them, a few Å away, could then as well have been given.", "with_the_dopants": {"in the top layer": {"search": "PET-MAD relaxed 802 starts, of which 0 left the phase, and r²SCAN+rVV10 relaxed 1. Of PET-MAD's starts, 6 came from the forms that like dopants or hosts take.", "r²SCAN+rVV10_change_in_the_bonds_far_from_them_A": 0.01, "that_change_in_each_layer_from_the_top_A": [0.5, 0.08, 0.02, 0.01, 0.01, 0.01], "solution_energy_eV_per_Sm": {"r²SCAN+rVV10": -0.512, "r²SCAN": -0.464, "PBEsol": -0.458, "LDA": -0.56, "one-shot HSE06": -0.472, "methods_agree_on_the_sign": "yes"}, "change_from_the_undoped_film_in_the_top's_vacuum_over_the_bottom's_eV": {"r²SCAN+rVV10": -1.3, "r²SCAN": -1.3, "PBEsol": -1.25, "LDA": -1.27}, "the_film's_own_edges_eV": {"r²SCAN+rVV10": {"top": {"ionisation_energy": 5.55, "electron_affinity": 1.64}, "bottom": {"ionisation_energy": 6.84, "electron_affinity": 2.93}, "gap": 3.91}, "one-shot HSE06": {"top": {"ionisation_energy": 6.3, "electron_affinity": 1.41}, "bottom": {"ionisation_energy": 7.6, "electron_affinity": 2.7}, "gap": 4.89}}, "r²SCAN+rVV10_sites": [{"what": "Sm", "depth_under_the_top_layer_A": -0.28, "coordination": 5.9, "bond_A": 2.331, "bader_charge_e": 2.14}, {"what": "Sm", "depth_under_the_top_layer_A": -0.46, "distances_to_those_before_A": [3.54], "coordination": 5.0, "bond_A": 2.271, "bader_charge_e": 2.13}, {"what": "O vacancy", "depth_under_the_top_layer_A": -1.16, "distances_to_those_before_A": [3.73, 2.06]}]}, "in the second layer": {"search": "PET-MAD relaxed 808 starts, of which 0 left the phase, and r²SCAN+rVV10 relaxed 5. Of PET-MAD's starts, 12 came from the forms that like dopants or hosts take. The others ended +0.14, +0.32, +0.51 and +0.54 eV from this one.", "r²SCAN+rVV10_change_in_the_bonds_far_from_them_A": 0.07, "that_change_in_each_layer_from_the_top_A": [0.8, 0.55, 0.22, 0.11, 0.06, 0.04], "solution_energy_eV_per_Sm": {"r²SCAN+rVV10": 0.369, "r²SCAN": 0.444, "PBEsol": 0.355, "LDA": 0.178, "one-shot HSE06": 0.394, "methods_agree_on_the_sign": "yes"}, "change_from_the_undoped_film_in_the_top's_vacuum_over_the_bottom's_eV": {"r²SCAN+rVV10": -0.21, "r²SCAN": -0.22, "PBEsol": -0.23, "LDA": -0.22}, "the_film's_own_edges_eV": {"r²SCAN+rVV10": {"top": {"ionisation_energy": 6.62, "electron_affinity": 2.33}, "bottom": {"ionisation_energy": 6.84, "electron_affinity": 2.55}, "gap": 4.29}, "one-shot HSE06": {"top": {"ionisation_energy": 7.38, "electron_affinity": 1.86}, "bottom": {"ionisation_energy": 7.59, "electron_affinity": 2.07}, "gap": 5.52}}, "r²SCAN+rVV10_sites": [{"what": "Sm", "depth_under_the_top_layer_A": 2.94, "coordination": 7.3, "bond_A": 2.342, "bader_charge_e": 2.13}, {"what": "Sm", "depth_under_the_top_layer_A": 3.05, "distances_to_those_before_A": [3.64], "coordination": 7.1, "bond_A": 2.331, "bader_charge_e": 2.14}, {"what": "O vacancy", "depth_under_the_top_layer_A": -0.43, "distances_to_those_before_A": [4.93, 4.59]}]}, "in the middle": {"search": "PET-MAD relaxed 805 starts, of which 11 left the phase, and r²SCAN+rVV10 relaxed 3. Of PET-MAD's starts, 9 came from the forms that like dopants or hosts take. The others ended +0.06 and +0.31 eV from this one.", "r²SCAN+rVV10_change_in_the_bonds_far_from_them_A": 0.06, "that_change_in_each_layer_from_the_top_A": [0.01, 0.01, 0.08, 0.53, 0.25, 0.16], "solution_energy_eV_per_Sm": {"r²SCAN+rVV10": 0.891, "r²SCAN": 0.918, "PBEsol": 0.838, "LDA": 0.764, "one-shot HSE06": 0.865, "methods_agree_on_the_sign": "yes"}, "change_from_the_undoped_film_in_the_top's_vacuum_over_the_bottom's_eV": {"r²SCAN+rVV10": 0.64, "r²SCAN": 0.64, "PBEsol": 0.57, "LDA": 0.57}, "the_film's_own_edges_eV": {"r²SCAN+rVV10": {"top": {"ionisation_energy": 6.86, "electron_affinity": 3.36}, "bottom": {"ionisation_energy": 6.22, "electron_affinity": 2.72}, "gap": 3.5}, "one-shot HSE06": {"top": {"ionisation_energy": 7.62, "electron_affinity": 3.0}, "bottom": {"ionisation_energy": 6.98, "electron_affinity": 2.36}, "gap": 4.62}}, "r²SCAN+rVV10_sites": [{"what": "Sm", "depth_under_the_top_layer_A": 9.42, "coordination": 6.3, "bond_A": 2.307, "bader_charge_e": 2.14}, {"what": "Sm", "depth_under_the_top_layer_A": 9.28, "distances_to_those_before_A": [3.62], "coordination": 6.8, "bond_A": 2.328, "bader_charge_e": 2.13}, {"what": "O vacancy", "depth_under_the_top_layer_A": 9.71, "distances_to_those_before_A": [1.79, 3.65]}]}}, "r²SCAN+rVV10_structure_with_the_dopants_in_the_top_layer": {"cell_A": [[6.693, 0.0, 0.0], [3.221, 6.509, 0.0], [0.0, 0.0, 32.0]], "fractional_positions": {"O": "0.3419 0.4790 0.7813; 0.8302 0.9586 0.7783; 0.1073 0.1604 0.7719; 0.8198 0.5554 0.7614; 0.4848 0.1568 0.7262; 0.0532 0.6879 0.7177; 0.4477 0.7846 0.7134; 0.7974 0.2242 0.6907; 0.1465 0.3462 0.6786; 0.7168 0.8697 0.6684; 0.3953 0.5139 0.6558; 0.1224 0.8906 0.6453; 0.8002 0.5379 0.6297; 0.3576 0.0647 0.6243; 0.7200 0.1823 0.6120; 0.1008 0.5887 0.5898; 0.4568 0.7127 0.5795; 0.0160 0.2371 0.5728; 0.6989 0.8842 0.5593; 0.4222 0.2599 0.5455; 0.1044 0.9068 0.5317; 0.6634 0.4317 0.5249; 0.0195 0.5556 0.5132; 0.4045 0.9569 0.4930; 0.7611 0.0807 0.4810; 0.3205 0.6055 0.4742; 0.0022 0.2527 0.4606; 0.7254 0.6276 0.4469; 0.4081 0.2751 0.4336; 0.9667 0.7998 0.4269; 0.3242 0.9238 0.4153; 0.7045 0.3287 0.3941; 0.0670 0.4475 0.3829; 0.6226 0.9759 0.3762; 0.3080 0.6198 0.3628; 0.0294 0.9987 0.3493; 0.7155 0.6450 0.3353; 0.2701 0.1708 0.3281; 0.6292 0.2818 0.3162; 0.0170 0.6955 0.2966; 0.3704 0.8239 0.2860; 0.9245 0.3497 0.2794; 0.6004 0.9935 0.2551; 0.3331 0.3567 0.2475; 0.0335 0.0223 0.2360; 0.5670 0.5358 0.2325; 0.9463 0.6658 0.2187", "Sm": "0.2009 0.8222 0.7654; 0.7121 0.2935 0.7598", "Hf": "0.1645 0.3775 0.7454; 0.7190 0.8334 0.7337; 0.5171 0.2058 0.6617; 0.0435 0.6494 0.6513; 0.4735 0.7554 0.6488; 0.9940 0.2028 0.6404; 0.8179 0.5726 0.5628; 0.3437 0.0207 0.5553; 0.7771 0.1231 0.5495; 0.3029 0.5717 0.5408; 0.1233 0.9414 0.4646; 0.6479 0.3882 0.4566; 0.0798 0.4924 0.4513; 0.6045 0.9390 0.4432; 0.4259 0.3097 0.3671; 0.9510 0.7590 0.3586; 0.3882 0.8559 0.3524; 0.9062 0.3125 0.3450; 0.2483 0.1281 0.2640; 0.7383 0.6781 0.2634; 0.6874 0.2372 0.2550; 0.2012 0.6808 0.2466"}}, "notes_on_the_results": {"doubts": ["With the dopants in the second layer, the O vacancy has ended at or partly at the top face, so the values there include its own segregation."]}, "run_times": ["a crystal's r²SCAN+rVV10 relaxation in VASP, with steps from PET-MAD (12 atoms): 473 s on 16 vCPUs (AMD EPYC).", "a search of the faces with the learned potential PET-MAD, 2 runs (72 atoms): 205 to 261 s each on 16 vCPUs (AMD EPYC).", "a film's r²SCAN+rVV10 relaxation in VASP, with steps from PET-MAD, 12 runs (71 to 72 atoms): 509 to 2,241 s each on 16 vCPUs (AMD EPYC, Intel Xeon).", "a search of the dopants' sites with the learned potential PET-MAD, 12 runs (71 atoms): 263 to 479 s each on 32 vCPUs (AMD EPYC, Intel Xeon).", "a search of the dopants' sites with the learned potential PET-MAD, 6 runs (71 atoms): 38 to 111 s each on 8 vCPUs (AMD EPYC, Intel Xeon).", "a film's single points in VASP, in r²SCAN+rVV10, r²SCAN, PBEsol and the LDA, with Bader's charges by critic2, 4 runs (71 to 72 atoms): 1,076 to 1,656 s each on 16 vCPUs (AMD EPYC, Intel Xeon).", "a film's one-shot HSE06 single point in VASP, after one in r²SCAN+rVV10, 4 runs (71 to 72 atoms): 1,026 to 1,434 s each on 32 vCPUs (AMD EPYC, Intel Xeon).", "a crystal's single points in VASP, in r²SCAN+rVV10, r²SCAN, PBEsol and the LDA, with Bader's charges by critic2 (12 atoms): 213 s on 8 vCPUs (AMD EPYC).", "a crystal's one-shot HSE06 single point in VASP, after one in r²SCAN+rVV10, 2 runs (12 atoms): 135 to 283 s each on 8 vCPUs (AMD EPYC).", "a crystal's r²SCAN+rVV10 relaxation in VASP, with steps from PET-MAD (40 atoms): 1,708 s on 32 vCPUs (AMD EPYC).", "a crystal's single points in VASP, in r²SCAN+rVV10, r²SCAN, PBEsol and the LDA, with Bader's charges by critic2 (40 atoms): 703 s on 32 vCPUs (Intel Xeon).", "a crystal's one-shot HSE06 single point in VASP, after one in r²SCAN+rVV10 (40 atoms): 706 s on 16 vCPUs (Intel Xeon).", "a crystal's single points in VASP, in r²SCAN+rVV10, r²SCAN, PBEsol and the LDA, with Bader's charges by critic2 (12 atoms): 176 s on 16 vCPUs (AMD EPYC)."]}